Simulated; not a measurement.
{"step": "HCl* + O* → OH* + Cl*", "face": "Rh(111)", "about": "Part of a network of reactions for the thermal atomic layer deposition of Rh on itself. The slab was cut from the crystal at rev-vdW-DF2's lattice (a = 3.811 Å), and is 6.6 Å thick, with its lowest 50% of atoms held. In rev-vdW-DF2's tests of this slab with Cl, CO and an adatom, a finer k-mesh than the energies' moved an energy of adsorption by up to 0.01 eV (0.6%), a wider cell (where the site was the same) by 0.04 eV (2.1%), and more held layers by 0.06 eV (3.0%), where the percentages are of those energies' mean size. The clean slab has no moment in rev-vdW-DF2, but r²SCAN+rVV10 has a magnetic state that is 3 meV an atom lower, which isn't used.", "method": "Plane-wave PAW DFT in our DFT code. rev-vdW-DF2 made the structures and vibrations, from starts that learned potentials proposed, and r²SCAN+rVV10, optB88-vdW and RPBE are single points on those structures. optB88-vdW is close kin to rev-vdW-DF2, so their agreement shows little, and RPBE has no dispersion, so it binds large fragments too weakly. A star marks what is adsorbed. Each fragment is alone in its cell on a clean face, where a film that grows is crowded and rough. Energies are electronic, with no zero-point energy unless they say so. The slab is Rh64, with its lowest 32 atoms held, in a cell of 1.01 nm² by 22.5 Å, with a dipole correction. Its k-mesh is 2×2 shifted for structures and 3×3 shifted for energies, which are extrapolated from a Gaussian smearing of 0.2 eV. Each energy had a search for lower electronic states. rev-vdW-DF2's also tested for a magnet, and the other methods have spin only where it found one. Wavenumbers are with the slab held still, so by the reduced mass the stretch of a bond to one of its atoms is too low, by up to about half where that atom is much the lighter. Reactants and products are each at their lowest found, and apart, from runs that aren't among those timed here. Atoms count as bonded within 1.22 times the sum of their covalent radii plus 0.1 Å, and hollows of different stacking aren't told apart.", "search": "The learned potential PET-MAD began 18 scans and 40 guesses with the bonds half made, and refined the lowest, which it also tried at 24 other places. Another learned potential climbed from 32 copies of the lowest tops. DFT tried 2 of the lowest paths, and a lower one may exist. Moves between sites and conformers are taken to be faster than the step. One calculator jumped between all these structures, which is the likely cause of any warning on its trajectory's energy.", "known_errors": ["Against 15 barriers of small molecules on Ru, Rh, Ir and NiAl, derived from measurements (three are those of functionals that match molecular beams, one of them RPBE), the mean absolute error was 0.41 eV (46% of the mean size) in rev-vdW-DF2, 0.50 (55%) in r²SCAN+rVV10, 0.35 (39%) in optB88-vdW and 0.16 (18%) in RPBE. On average rev-vdW-DF2 put the 7 from the gas 0.56 eV (77%) too low, the 5 splittings on the surface 0.29 eV (31%) too low and the 3 recombinations 0.28 eV (22%) too high. In rev-vdW-DF2, 29 differences between them of over 0.2 eV (0.87 on average) were 58% off, and 86% had the right sign. So rev-vdW-DF2 missed our pass mark (0.2 eV and 25%, with differences under 50% off and 85% right in sign). RPBE met it. Trends between faces are barely tested. No measured case had a halogen, a precursor or a large ligand, or was on Mo or a silicide.", "A random 162 steps were searched again on PET-MAD alone, about three times as hard and from another seed. In rev-vdW-DF2 its top was over 0.1 eV lower (about 14% of a typical barrier) in 24, and that much higher in 11. Only 10 of the lower ones were converged saddles that lead to the products, and those were at most 0.5 eV lower.", "As a test of the program alone, VASP made r²SCAN+rVV10 single points on the same structures for 1099 steps of smaller fragments without spin. Its barriers differed from our DFT code's by a mean 0.004 eV (0.6% of their mean size), and by at most 0.03."], "outcome": "On the lowest proposed path DFT found no saddle, and its start relaxed straight to the products. The top is no stationary point: DFT relaxed it with its reacting coordinates held where PET-MAD's path was highest, and with springs on any other bond within the adsorbate that was about to part.", "top_above_the_reactants_eV": {"rev-vdW-DF2": -0.05, "r²SCAN+rVV10": -0.07, "optB88-vdW": -0.04, "RPBE": 0.02, "range": "0.09 eV, of values near zero (0.03 eV without RPBE)"}, "reaction_energy_eV": {"rev-vdW-DF2": -1.23, "r²SCAN+rVV10": -1.45, "optB88-vdW": -1.18, "RPBE": -0.99, "range": "0.46 eV, 38% of their mean size (0.27 eV without RPBE)", "signs": "agree"}, "rates": {"about": "By transition-state theory, at kT/h over the highest in free energy of the top and the two sides, with no tunnelling, diffusion or count of equivalent paths. Where two fragments meet, a constant is per site, and is to be multiplied by both coverages. The adsorbate's atoms vibrate harmonically on a rigid slab, with imaginary modes and those under 50 cm⁻¹ raised to that, which understates the entropy of what is loosely bound.", "°C": [200, 300, 400], "forward": {"rev-vdW-DF2_zero_point_change_to_the_top_eV": 0.01, "rev-vdW-DF2_prefactor_over_the_top_at_300_°C_per_s": "1.9e+11", "log10_rate_constant_per_s": {"rev-vdW-DF2": [11.8, 11.6, 11.6], "r²SCAN+rVV10": [11.9, 11.8, 11.7], "optB88-vdW": [11.7, 11.6, 11.5], "RPBE": [11.0, 11.0, 11.0], "range": [0.9, 0.8, 0.7], "range_without_RPBE": [0.2, 0.2, 0.2]}}, "backward": {"rev-vdW-DF2_zero_point_change_to_the_top_eV": -0.09, "rev-vdW-DF2_prefactor_over_the_top_at_300_°C_per_s": "5.3e+12", "log10_rate_constant_per_s": {"rev-vdW-DF2": [1.1, 3.1, 4.6], "r²SCAN+rVV10": [-1.1, 1.4, 3.1], "optB88-vdW": [1.5, 3.5, 4.9], "RPBE": [2.8, 4.6, 5.8], "range": [3.9, 3.2, 2.7], "range_without_RPBE": [2.6, 2.1, 1.8]}}}, "in_rev-vdW-DF2": {"apart": {"HCl*": "Cl to 1 Rh", "O*": "O to 3 Rh", "Cl*": "Cl to 3 Rh", "OH*": "O to 3 Rh"}, "along_the_path": {"top": {"eV_against_the_top_on_the_structures_mesh": 0.0, "parting_Cl1–H2_Å": 1.33, "forming_H2–O3_Å": 1.75, "bonded": "Cl to 1 Rh; O to 3 Rh"}, "after": {"eV_against_the_top_on_the_structures_mesh": -1.05, "parting_Cl1–H2_Å": 3.12, "forming_H2–O3_Å": 0.98, "bonded": "Cl to 3 Rh; O to 2 Rh"}}, "at_the_top": {"bonds_to_the_slab_Å": {"Cl1–Rh(s)": [2.53], "O3–Rh(s)": [2.01, 2.02, 2.06]}, "own_bonds_Å": {"Cl1–H2": 1.33}, "bader_charge_e": -0.74, "bader_charges_e": {"Cl1": -0.3, "H2": 0.38, "O3": -0.82}, "work_function_eV": {"clean": 5.43, "with_it": 5.26}, "d_band_centre_of_the_bonded_atoms_when_clean_eV": -1.77, "largest_move_of_a_slab_atom_Å": 0.1, "wavenumbers_cm-1": "58 83 127 256 309 420 425 593 2281", "structure_Å": "Cl1 0.00 0.00 2.58; H2 -1.13 -0.66 2.39; O3 -2.34 -1.36 1.33; Rh(s) 0.32 0.17 0.08; Rh(s) -1.05 -2.21 0.04; Rh(s) -2.44 0.18 0.04; Rh(s) -3.77 -2.18 0.10"}}, "notes": ["In rev-vdW-DF2, r²SCAN+rVV10, optB88-vdW the top lies below the reactants or the products, so the barrier is only the rise to the higher of those."], "run_times": ["a search for a fragment's poses with the learned potential PET-MAD (66 atoms): 140 s on 16 vCPUs (AMD EPYC).", "a search for a step's saddles with the learned potential PET-MAD (67 atoms): 649 s on 16 vCPUs (AMD EPYC).", "rev-vdW-DF2 search for a saddle and its ends in our DFT code, with the learned potential PET-MAD choosing the steps, 2 runs (67 atoms): 148 to 367 s each on 16 vCPUs (AMD EPYC).", "rev-vdW-DF2 relaxation of a slab in our DFT code (64 atoms): 27 s on 16 vCPUs (AMD EPYC).", "rev-vdW-DF2 single point on a slab in our DFT code, with a search for lower electronic states, 3 runs (64 to 67 atoms): 21 to 254 s each on 16 vCPUs (AMD EPYC).", "r²SCAN+rVV10 single point on a slab in our DFT code, with a search for lower electronic states, 2 runs (64 to 67 atoms): 103 to 108 s each on 16 vCPUs (AMD EPYC).", "optB88-vdW single point on a slab in our DFT code, with a search for lower electronic states, 2 runs (64 to 67 atoms): 39 to 43 s each on 16 vCPUs (AMD EPYC).", "RPBE single point on a slab in our DFT code, with a search for lower electronic states, 2 runs (64 to 67 atoms): 26 to 29 s each on 16 vCPUs (AMD EPYC).", "searches for saddles and their ends with a learned potential, and not DFT (67 atoms): 15 s on one shared H100.", "rev-vdW-DF2 force constants of an adsorbate by finite differences in our DFT code (67 atoms): 194 s on 16 vCPUs (AMD EPYC)."]}